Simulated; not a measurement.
{"formula": "Cs2VF6", "space_group": "Cmcm", "property": "infrared spectrum", "method": {"name": "r²SCAN+U (U = 1 eV on V), from the harmonic vibrations at Γ and the Born charges, with those charges from Berry phases, and with the electronic permittivity in HSE06", "program": "dft", "known_error": "In our tests of r²SCAN on 200 measured infrared and Raman lines of 41 crystals, half of the frequencies were within 1.6% and nine in ten within 7%, soft ones worst, but no intensity was compared with a measurement; none of those tests was on a magnet."}, "notes": ["In our tests HSE06's electronic permittivity was 5% below the measured one in MnO, and 7 to 25% below PBEsol+U's in four oxides.", "By symmetry, the optical modes are 8Ag + 8B1g + 3B2g + 8B3g, seen in Raman spectra alone; 7B1u + 7B2u + 7B3u, seen in infrared spectra alone; and 3Au, seen in neither.", "Only a few kinds of bond are examined in naming a mode's motion, so it may also stretch others.", "The lines are at their harmonic, transverse frequencies. Stability away from Γ wasn't calculated. Intensities are areas, averaged over directions and for a mole of the formula as it's written. A relative one has the largest as 100, and is null where symmetry forbids the line. Brackets give the direction of the field that is absorbed. Only the main shares of the kinetic energy are given.", "The remaining notes are on the crystal's structure and ground state.", "In our tests on five chlorides and bromides, the gap in r²SCAN with a U was up to 1.5 eV too narrow. We have tested no fluoride, whose gap may be several eV too narrow.", "r²SCAN+U can choose the wrong magnetic order, or give one to a crystal that really has none.", "A U can give moments to a compound with one d electron that really has none, as it does the metal SrVO₃, and VO₂, whose ions really pair."], "caution": "Some of these results are doubtful; see the notes after them.", "structure": {"cell": {"a": 6.189, "b": 14.61, "c": 7.274}, "sites": [["Cs", "4c", 0, 0.0462, 0.25], ["Cs", "4c", 0, 0.7283, 0.25], ["V", "4c", 0, 0.3854, 0.25], ["F", "4c", 0, 0.2596, 0.25], ["F", "4c", 0, 0.5074, 0.25], ["F", "16h", 0.2182, 0.3823, 0.0708]], "relaxed_in": "r²SCAN+U (U = 1 eV on V)", "starting_structure": "a calculated one from the Materials Project"}, "values": {"infrared_active_lines": 21, "strongest_line_cm-1": 545, "its_intensity_km_per_mol": 731, "total_intensity_km_per_mol": 2589, "highest_polar_longitudinal_frequency_cm-1": 701, "lines": [{"frequency_cm-1": 34, "symmetry": "B3g", "relative_intensity": null, "raman_active": true, "kinetic_energy": "F 50%, Cs 49%"}, {"frequency_cm-1": 44, "symmetry": "B1u (∥ c)", "relative_intensity": 0, "raman_active": false, "kinetic_energy": "Cs 94%"}, {"frequency_cm-1": 45, "symmetry": "B1g", "relative_intensity": null, "raman_active": true, "kinetic_energy": "Cs 81%"}, {"frequency_cm-1": 51, "symmetry": "Ag", "relative_intensity": null, "raman_active": true, "kinetic_energy": "Cs 92%"}, {"frequency_cm-1": 63, "symmetry": "B3g", "relative_intensity": null, "raman_active": true, "kinetic_energy": "F 50%, Cs 39%"}, {"frequency_cm-1": 68, "symmetry": "B1g", "relative_intensity": null, "raman_active": true, "kinetic_energy": "Cs 82%"}, {"frequency_cm-1": 68, "symmetry": "Ag", "relative_intensity": null, "raman_active": true, "kinetic_energy": "Cs 99%"}, {"frequency_cm-1": 69, "symmetry": "B3u (∥ a)", "relative_intensity": 0, "raman_active": false, "kinetic_energy": "Cs 89%"}, {"frequency_cm-1": 72, "symmetry": "B1u (∥ c)", "relative_intensity": 8, "raman_active": false, "kinetic_energy": "F 61%, Cs 28%"}, {"frequency_cm-1": 76, "symmetry": "B2u (∥ b)", "relative_intensity": 2, "raman_active": false, "kinetic_energy": "Cs 91%"}, {"frequency_cm-1": 77, "symmetry": "B3g", "relative_intensity": null, "raman_active": true, "kinetic_energy": "Cs 59%, F 33%"}, {"frequency_cm-1": 84, "symmetry": "B1u (∥ c)", "relative_intensity": 3, "raman_active": false, "kinetic_energy": "F 80%", "motion": "turns VF₆ groups"}, {"frequency_cm-1": 89, "symmetry": "B3g", "relative_intensity": null, "raman_active": true, "kinetic_energy": "Cs 49%, F 39%"}, {"frequency_cm-1": 89, "symmetry": "B2u (∥ b)", "relative_intensity": 10, "raman_active": false, "kinetic_energy": "Cs 48%, F 38%"}, {"frequency_cm-1": 92, "symmetry": "Ag", "relative_intensity": null, "raman_active": true, "kinetic_energy": "F 60%, V 31%", "motion": "shifts VF₆ groups"}, {"frequency_cm-1": 95, "symmetry": "B1g", "relative_intensity": null, "raman_active": true, "kinetic_energy": "F 57%, Cs 27%, V 16%", "motion": "shifts VF₆ groups"}, {"frequency_cm-1": 97, "symmetry": "B2g", "relative_intensity": null, "raman_active": true, "kinetic_energy": "F 100%", "motion": "turns VF₆ groups"}, {"frequency_cm-1": 98, "symmetry": "B3u (∥ a)", "relative_intensity": 6, "raman_active": false, "kinetic_energy": "F 72%, Cs 22%"}, {"frequency_cm-1": 99, "symmetry": "Au", "relative_intensity": null, "raman_active": false, "kinetic_energy": "F 100%", "motion": "turns VF₆ groups"}, {"frequency_cm-1": 104, "symmetry": "B1g", "relative_intensity": null, "raman_active": true, "kinetic_energy": "F 89%", "motion": "turns VF₆ groups"}, {"frequency_cm-1": 104, "symmetry": "B3u (∥ a)", "relative_intensity": 8, "raman_active": false, "kinetic_energy": "F 64%, Cs 26%"}, {"frequency_cm-1": 147, "symmetry": "B3g", "relative_intensity": null, "raman_active": true, "kinetic_energy": "F 96%", "motion": "bends VF₆ groups"}, {"frequency_cm-1": 153, "symmetry": "B1u (∥ c)", "relative_intensity": 0, "raman_active": false, "kinetic_energy": "F 97%", "motion": "bends VF₆ groups"}, {"frequency_cm-1": 156, "symmetry": "B1g", "relative_intensity": null, "raman_active": true, "kinetic_energy": "F 97%", "motion": "bends VF₆ groups"}, {"frequency_cm-1": 171, "symmetry": "B2g", "relative_intensity": null, "raman_active": true, "kinetic_energy": "F 100%", "motion": "bends VF₆ groups"}, {"frequency_cm-1": 174, "symmetry": "Au", "relative_intensity": null, "raman_active": false, "kinetic_energy": "F 100%", "motion": "bends VF₆ groups"}, {"frequency_cm-1": 178, "symmetry": "B3u (∥ a)", "relative_intensity": 0, "raman_active": false, "kinetic_energy": "F 99%", "motion": "bends VF₆ groups"}, {"frequency_cm-1": 204, "symmetry": "B1u (∥ c)", "relative_intensity": 0, "raman_active": false, "kinetic_energy": "F 99%", "motion": "bends VF₆ groups"}, {"frequency_cm-1": 213, "symmetry": "B3g", "relative_intensity": null, "raman_active": true, "kinetic_energy": "F 99%", "motion": "bends VF₆ groups"}, {"frequency_cm-1": 221, "symmetry": "B3u (∥ a)", "relative_intensity": 0, "raman_active": false, "kinetic_energy": "F 100%", "motion": "bends VF₆ groups"}, {"frequency_cm-1": 224, "symmetry": "B1g", "relative_intensity": null, "raman_active": true, "kinetic_energy": "F 100%", "motion": "bends VF₆ groups"}, {"frequency_cm-1": 258, "symmetry": "Ag", "relative_intensity": null, "raman_active": true, "kinetic_energy": "F 100%", "motion": "bends VF₆ groups"}, {"frequency_cm-1": 267, "symmetry": "B2u (∥ b)", "relative_intensity": 0, "raman_active": false, "kinetic_energy": "F 99%", "motion": "bends VF₆ groups"}, {"frequency_cm-1": 277, "symmetry": "B2u (∥ b)", "relative_intensity": 11, "raman_active": false, "kinetic_energy": "F 72%, V 28%", "motion": "bends VF₆ groups"}, {"frequency_cm-1": 287, "symmetry": "B1u (∥ c)", "relative_intensity": 4, "raman_active": false, "kinetic_energy": "F 76%, V 23%", "motion": "bends VF₆ groups"}, {"frequency_cm-1": 297, "symmetry": "B3g", "relative_intensity": null, "raman_active": true, "kinetic_energy": "F 82%, V 18%", "motion": "bends VF₆ groups"}, {"frequency_cm-1": 298, "symmetry": "Ag", "relative_intensity": null, "raman_active": true, "kinetic_energy": "F 80%, V 20%", "motion": "bends VF₆ groups"}, {"frequency_cm-1": 313, "symmetry": "B3u (∥ a)", "relative_intensity": 5, "raman_active": false, "kinetic_energy": "F 78%, V 21%", "motion": "bends VF₆ groups"}, {"frequency_cm-1": 315, "symmetry": "B1g", "relative_intensity": null, "raman_active": true, "kinetic_energy": "F 79%, V 21%", "motion": "bends VF₆ groups"}, {"frequency_cm-1": 457, "symmetry": "B2g", "relative_intensity": null, "raman_active": true, "kinetic_energy": "F 100%", "motion": "stretches V–F antisymmetrically"}, {"frequency_cm-1": 458, "symmetry": "Au", "relative_intensity": null, "raman_active": false, "kinetic_energy": "F 100%", "motion": "stretches V–F antisymmetrically"}, {"frequency_cm-1": 460, "symmetry": "Ag", "relative_intensity": null, "raman_active": true, "kinetic_energy": "F 99%", "motion": "stretches V–F antisymmetrically"}, {"frequency_cm-1": 482, "symmetry": "B2u (∥ b)", "relative_intensity": 6, "raman_active": false, "kinetic_energy": "F 98%", "motion": "stretches V–F antisymmetrically"}, {"frequency_cm-1": 542, "symmetry": "B1g", "relative_intensity": null, "raman_active": true, "kinetic_energy": "F 50%, V 50%", "motion": "stretches V–F antisymmetrically"}, {"frequency_cm-1": 542, "symmetry": "B1u (∥ c)", "relative_intensity": 91, "raman_active": false, "kinetic_energy": "F 54%, V 46%", "motion": "stretches V–F antisymmetrically"}, {"frequency_cm-1": 545, "symmetry": "B3u (∥ a)", "relative_intensity": 100, "raman_active": false, "kinetic_energy": "V 50%, F 50%", "motion": "stretches V–F antisymmetrically"}, {"frequency_cm-1": 556, "symmetry": "B3g", "relative_intensity": null, "raman_active": true, "kinetic_energy": "F 51%, V 49%", "motion": "stretches V–F antisymmetrically"}, {"frequency_cm-1": 578, "symmetry": "B2u (∥ b)", "relative_intensity": 35, "raman_active": false, "kinetic_energy": "F 86%", "motion": "stretches V–F"}, {"frequency_cm-1": 587, "symmetry": "Ag", "relative_intensity": null, "raman_active": true, "kinetic_energy": "F 90%", "motion": "stretches V–F"}, {"frequency_cm-1": 637, "symmetry": "B2u (∥ b)", "relative_intensity": 63, "raman_active": false, "kinetic_energy": "F 74%, V 26%", "motion": "stretches V–F antisymmetrically"}, {"frequency_cm-1": 643, "symmetry": "Ag", "relative_intensity": null, "raman_active": true, "kinetic_energy": "F 66%, V 34%", "motion": "stretches V–F antisymmetrically"}]}, "ground_state": {"method": "r²SCAN+U", "program": "dft", "energy_above_hull_meV_per_atom": 0, "magnetic_order": "ferromagnetic", "kind_of_order_is_decided_in_this_method": false}, "notes_on_the_results": {"notes": ["The second strongest line, at 542 cm⁻¹, is 91% as strong as the strongest, so a small error could make them change places.", "The Born charges, as means over directions and each element's atoms, are 1.40 for Cs, 4.10 for V and −1.15 for F. A line's dipole needn't follow from the mean Born charges, since their principal values run from −2.04 to −0.57 for F.", "The remaining notes are on the crystal's structure and ground state.", "The magnetic order is undecided, since the lowest states are too close to rank with confidence."]}, "run_times": {"this_property": ["r²SCAN+U finite-difference Γ-point phonons with their ground state, 2 runs (18 atoms, spin-polarised): 22 min (96 k-points) and 44 min (320 k-points) on 16 vCPUs (Intel Xeon).", "r²SCAN+U single point with Berry-phase polarisation, 22 runs (18 atoms, 180 k-points, spin-polarised): 16 s to 3.3 min each on 16 vCPUs, summing to 25 min.", "HSE06 single point (18 atoms, 36 k-points, spin-polarised): 3.2 min on 16 vCPUs (Intel Xeon).", "HSE06 DFPT permittivity and Born charges with their ground state (18 atoms, 36 k-points, further k-points of its own for the field's response, spin-polarised): 5.3 min on 32 vCPUs (AMD EPYC).", "Together these used 28 vCPU-hours."]}}